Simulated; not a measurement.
{"formula": "Na4Hf2Ge3O12", "space_group": "R-3c", "property": "refractive index and optical absorption", "method": {"name": "r²SCAN by independent particles, moved to HSE06's gap, without excitons, local fields, phonons or spin–orbit coupling", "program": "dft", "known_error": "In our tests on 54 crystals with direct gaps over 1.2 eV, it missed the refractive index measured below the gap by 3% on average, while Abbe numbers were about a quarter too high, and absorption near the edge was often only half the measured."}, "notes": ["The remaining notes are on the crystal's structure and ground state.", "The gap in r²SCAN is typically 20 to 30% too narrow, by our tests."], "values": {"refractive_index_at_long_wavelengths": 1.71, "electronic_permittivity": 2.93, "refractive_index_at_589_nm": 1.73, "refractive_index_at_589_nm_by_polarisation": {"across c": 1.74, "along c": 1.72}, "birefringence_at_long_wavelengths": 0.023, "birefringence_at_589_nm": 0.024, "abbe_number": 47, "onset_of_direct_absorption_at_1_per_μm_eV": 6.07, "onset_above_band_gap_eV": 0.54, "onset_of_direct_absorption_at_10_per_μm_eV": 6.68, "direct_absorption_at_589_nm_per_μm": 0, "efficiency_of_an_ideal_solar_cell_0.5_μm_thick_by_direct_absorption_percent": 0.0}, "structure": {"cell": {"a": 9.455, "c": 22.271}, "sites": [["Na", "6b", 0, 0, 0], ["Na", "18e", 0.3788, 0, 0.25], ["Hf", "12c", 0, 0, 0.1435], ["Ge", "18e", 0.7054, 0, 0.25], ["O", "36f", 0.019, 0.1784, 0.4188], ["O", "36f", 0.0162, 0.1965, 0.6863]], "relaxed_in": "r²SCAN", "starting_structure": "a measured one from the Crystallography Open Database"}, "ground_state": {"method": "r²SCAN", "program": "dft", "energy_above_hull_meV_per_atom": 9, "magnetic_order": "none"}, "notes_on_the_results": {"notes": ["Every transition is moved up by 1.09 eV, which makes the least direct gap 5.53 eV, as in HSE06. That is also its band gap.", "The transition across r²SCAN's least direct gap, at Γ, is forbidden or nearly so: its Kane energy 2|p|²/m is under 0.01 eV. The first transition at that point whose mean Kane energy is 1 eV or more lies 0.54 eV higher.", "Direct absorption that is under 1 per μm, but can still matter in a thick piece, begins at the least direct gap of 5.53 eV.", "The polarisations' onsets lie close together: their spread, from where one reaches 1 per μm to where all do, is 0.01 eV.", "Up to 13 eV, the mean ε₂, smoothed by 0.1 eV, has peaks of 4.9 at 8.3 eV and 2.9 at 11.2 eV.", "The onsets share the error of HSE06's gap. In our tests on crystals other than halides to which it gave 4 to 6 eV, HSE06 missed 14 measured band gaps by 0.4 eV on average, nearly always too narrow, and 28 edges of absorption by as much, either way."]}, "run_times": {"this_property": ["HSE06 single point (42 atoms, 2×2×2 k-mesh): 17 s on 16 vCPUs (AMD EPYC).", "r²SCAN single point with independent-particle optics (42 atoms, 3×3×3 k-mesh, 346 bands, k·p interpolation between the k-points): 3.5 min on 4 vCPUs (AMD EPYC).", "r²SCAN single point with independent-particle optics (42 atoms, 3×3×3 k-mesh, 1 k-point for the optics, 92 empty bands): 53 s on 4 vCPUs (AMD EPYC).", "Together these used 22 vCPU-minutes."]}}